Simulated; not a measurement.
{"formula": "Ba7Nb4MoO20", "space_group": "P3m1", "property": "elastic stiffness", "method": {"name": "r²SCAN, from the stresses under small strains with the atoms relaxed, at 0 K", "program": "dft", "known_error": "In our tests of r²SCAN on semiconductors and insulators without moments, the bulk modulus was typically 6% from the measured one (167 crystals), and the shear modulus 4%, mostly too high (57)."}, "notes": ["The remaining notes are on the crystal's structure and ground state.", "The gap in r²SCAN is typically 20 to 30% too narrow, by our tests."], "caution": "Some of these results are doubtful; see the notes after them.", "values": {"bulk_modulus_GPa": null, "shear_modulus_GPa": null, "young_modulus_GPa": null, "poisson_ratio": null, "elastically_stable": null, "elastic_constants_GPa": null, "density_g_per_cm3": 5.84}, "structure": {"cell": {"a": 5.88, "c": 16.598}, "sites": [["Ba", "1a", 0, 0, 0], ["Ba", "1a", 0, 0, 0.2677], ["Ba", "1a", 0, 0, 0.5632], ["Ba", "1b", "1/3", "2/3", 0.4521], ["Ba", "1b", "1/3", "2/3", 0.7016], ["Ba", "1c", "2/3", "1/3", 0.0977], ["Ba", "1c", "2/3", "1/3", 0.8483], ["Nb", "1a", 0, 0, 0.7767], ["Nb", "1b", "1/3", "2/3", 0.179], ["Nb", "1b", "1/3", "2/3", 0.9257], ["Nb", "1c", "2/3", "1/3", 0.6245], ["Mo", "1c", "2/3", "1/3", 0.3702], ["O", "1b", "1/3", "2/3", 0.2907], ["O", "1c", "2/3", "1/3", 0.2636], ["O", "3d", 0.1625, 0.8375, 0.1428], ["O", "3d", 0.1632, 0.8368, 0.8422], ["O", "3d", 0.4946, 0.5054, 0.9784], ["O", "3d", 0.5061, 0.4939, 0.5695], ["O", "3d", 0.831, 0.169, 0.4046], ["O", "3d", 0.8375, 0.1625, 0.7053]], "relaxed_in": "r²SCAN", "starting_structure": "a calculated one from the Materials Project"}, "ground_state": {"method": "r²SCAN", "program": "dft", "energy_above_hull_meV_per_atom": 7, "magnetic_order": "none"}, "notes_on_the_results": {"notes": ["A strain of about 1% moves atoms by up to 0.18 Å, too far for the stresses to be taken as linear in it, so there are no reliable elastic constants. The crystal is very soft along that motion, or unstable. Atoms of the site O1, counting that element's sites in the structure's order, move furthest, one of them roughly along [1−10], under the strain ε₁ = +0.3%, ε₂ = +0.7%, ε₆ = +0.9% (x along a and y in the plane of a and b).", "A linear fit to the stresses all the same gives, in GPa, C₁₁ = 164, C₁₂ = 63.3, C₁₃ = 56.3, C₃₃ = 158, C₄₄ = 37.5, C₁₄ = 14.7 (atoms relaxed under strains of about 1%, x along a and y in the plane of a and b). Hill's mean of those gives a bulk modulus of 93.0 GPa and a shear modulus of 43.0 GPa. These numbers may be far off, and don't count as results."]}, "run_times": {"this_property": ["r²SCAN relaxation in a fixed cell for the elastic constants, 4 runs (32 atoms, 50 k-points): from 7.9 min (14 steps) to 11 min (19 steps) on 16 vCPUs (AMD EPYC), summing to 37 min."]}}